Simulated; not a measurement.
{"formula": "Ca5As4", "space_group": "Cmce", "property": "spin–orbit splittings at the band edges", "method": {"name": "r²SCAN with spin–orbit coupling", "program": "dft", "known_error": "In our tests on 11 semiconductors with no atom heavier than tellurium, r²SCAN's split-off energies were typically 5% under the measured ones (in Carrier and Wei, arXiv:cond-mat/0403409), while its gaps are usually too narrow, and its spin splittings have had only one test against measurement (Sakano et al., arXiv:1205.3005)."}, "notes": ["The bands, and so the gap, were made self-consistent with spin–orbit coupling, with no atom moved.", "The crystal has an inversion, which with time reversal keeps every level twofold, so no band's spins are split.", "Coordinates of k are in the reciprocal axes of the conventional cell."], "caution": "The crystal's structure or ground state is in some doubt; see the notes after the results.", "values": {"r²SCAN_gap_without_the_coupling_eV": 0.48, "r²SCAN_gap_with_the_coupling_eV": 0.47, "valence_top_at": "zone-boundary point k = (1, 0, 0)", "conduction_bottom_at": "near k = (0, 0, 0.48)", "valence_spin_splitting_meV": 0, "valence_spin_splitting_coefficient_α_eV_Å": 0, "conduction_spin_splitting_meV": 0, "conduction_spin_splitting_coefficient_α_eV_Å": 0}, "structure": {"cell": {"a": 15.214, "b": 7.676, "c": 7.705}, "sites": [["Ca", "4a", 0, 0, 0], ["Ca", "16g", 0.1469, 0.1686, 0.3364], ["As", "8d", 0.1971, 0, 0], ["As", "8f", 0, 0.1155, 0.6155]], "relaxed_in": "r²SCAN+rVV10", "starting_structure": "a calculated one from the Open Quantum Materials Database"}, "ground_state": {"method": "r²SCAN+rVV10", "program": "dft", "energy_above_hull_meV_per_atom": 0, "magnetic_order": "none"}, "notes_on_the_results": {"notes": ["Without the coupling, neither edge is a threefold level that lies clear of the other bands, so no split-off energy is given.", "The remaining notes are on the crystal's structure and ground state.", "In r²SCAN+rVV10, a gap as narrow as this crystal's is often half the real one, or less."]}, "run_times": {"this_property": ["r²SCAN single point, 2 runs (18 atoms): 11 s (3×3×3 k-mesh) and 23 s (90 k-points) on 4 vCPUs (AMD EPYC).", "r²SCAN single point with band energies, 3 runs (18 atoms, 48 k-points): from 14 s (bands at 33 k-points) to 21 s (bands at 78 k-points) on 16 vCPUs (AMD EPYC), summing to 52 s.", "r²SCAN single point with band energies, 2 runs (18 atoms, 48 k-points): 21 s (bands at 7 k-points) and 24 s (bands at 12 k-points) on 4 vCPUs (AMD EPYC).", "r²SCAN+SOC single point with band energies (18 atoms, 36 k-points, with a search for the band edges over many further k-points): 30 s on 16 vCPUs (AMD EPYC).", "Together these used 27 vCPU-minutes."]}}